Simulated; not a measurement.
{"property": "capture of carriers at a defect's level", "host": "α-Al₂O₃", "formula": "Al2O3", "space_group": "R-3c", "defect": "Ca on a site of Al next to La on a site of Al", "symbol": "Ca_Al–La_Al", "level": "(+1/0)", "series": ["Capture at the levels of Ca_Al–La_Al in α-Al₂O₃", "Capture at the (+1/0) level of Ca_Al in α-Al₂O₃, alone and with a neighbouring defect", "Capture at the (+1/0) level of La_Al in α-Al₂O₃, alone and with a neighbouring defect"], "method": "Every value is calculated by DFT, and not measured, in our plane-wave PAW DFT code. Each is under its method's name: the screened hybrid HSE06; DD-r²SCAN, which is r²SCAN with a share of 1/ε∞ = 0.322 of unscreened exact exchange; the middle-range hybrid HISS; or plain r²SCAN, whose gap is too narrow. The cell has 190 sites, on r²SCAN's lattice, with one mean-value k-point and smooth cutoffs centred on 510 eV (HSE06 and HISS) and 540 eV (DD-r²SCAN and r²SCAN). Each charge's start came from a search of many sites, shapes and spins in r²SCAN and HSE06, on an earlier build. HSE06 relaxed those starts. To find two states that a downhill path joins, one charge's structure is then given the other charge and relaxed. Each method relaxed both states at those spins, and followed each along the line through the minima, with closed shells kept unpolarised. Lower electronic states were searched for at both minima's structures, and not at the other points. The points take a looser SCF tolerance than the default, which moved a test's energy by under 0.2 meV. Where the carrier leaves its orbital on the defect, the difference of the two curves is extended as a straight line. Levels have Kumagai and Oba's correction (Phys. Rev. B 89, 195205), and count from that method's own band edges. The ions beyond the cell are added, as a second vibration that a point charge displaces, to the relaxation energies, Huang–Rhys factors, light, barriers and cross-sections. Cross-sections follow Alkauskas, Yan and Van de Walle (Phys. Rev. B 90, 075202), on each method's anharmonic curves. All take HSE06's electron–phonon coupling with the bands within 26 meV of the edge, uncorrected for the cell's charge, and a point charge's Sommerfeld factor at HSE06's harmonic mean mass. That analysis is by our own code. There is no spin–orbit coupling, dispersion term, vibrational entropy or narrowing of the gap by vibrations.", "lab_check": {"result": "This kind missed most of the marks that were set before it was compared with measurements. Only its levels passed. The figures are HSE06's, mostly for Si, Ge and GaN, and no gate oxide or silicon nitride was checked.", "levels": "Passed in HSE06 and DD-r²SCAN, and missed in the other two. 55 of 57 were found, and missed by 0.13 eV on average (10% of the gap), and by up to 0.67. DD-r²SCAN's missed by 0.13, HISS's by 0.18 and r²SCAN's by 0.28. Differences within a host missed by 0.14 eV, which is 90% of their mean size, though those over 0.2 eV had the right sign in 93% of pairs. The only three in oxides (Ga₂O₃ and ZnO) were all about 0.4 eV too shallow (34 to 71% of their depth). HSE06's gaps of GaN and AlN are 8% too narrow, and the other hybrids' 5 to 16% too wide. Oxides' gaps may be further off.", "relaxation_energies": "Missed. 20 were too large by 0.17 eV on average (53% of the measured mean), as an offset and not a factor, and the other hybrids' were larger still. In GaN about 0.07 eV of that comes from how the measured ones are defined. Changes within a host were good to 28%, and those over 0.1 eV had the right sign in 96% of pairs. Ten phonon energies were 37% too low, largely as they leave out the ions beyond the cell.", "light": "Missed. All 16 energies were too low, by 0.45 eV on average (17%; DD-r²SCAN's missed by 12% and HISS's by 11%) and by up to 1.3 in ZnO, though changes over 0.2 eV within a host all had the right sign. Ten widths in GaN were within 11% on average, but their order was unreliable.", "cross_sections": "Missed badly. 30 of 44 got a value. The 16 that release under three times their relaxation energy were off by a median factor of 10, and by up to 10⁵. The other 14 were off by a median factor of about 6,000, and by up to 10¹⁰ or more, nearly all too low, as were all 7 at attractive centres.", "barriers": "Missed. The cross-sections' own had a value for only 11, which missed by 0.02 eV on average, or as much as their size. Of the 16 classical barriers on the curves, 8 were under 0.1 eV, and the rest were 0.12 to 2.3 eV. So a high barrier or a small cross-section here doesn't show that the real capture is slow."}, "known_error": "A random sample, of 69 levels of 25 defects, was repeated in HSE06 in a cell about twice as large, at one k-point. In gaps over 2 eV the levels moved by 0.3% of the gap on average, the relaxation energies by 1.5% of their mean and the barriers by 5% of theirs. In narrower gaps those were 1.3%, 7% and 27%, the last mostly in a few cases. Cross-sections typically moved under twofold, but at worst by over 10⁵ (in Ge). By the later, fuller set of those repeats, about one in nine distances between the minima, and one in seven Huang–Rhys factors, moved by 10% or more. Searching 26 crossings in all coordinates changed their barriers by about 20% of their mean, and lowered 5 by over 0.1 eV. In a small cell, VASP's HSE06 repeated 172 sums of the two relaxation energies to 0.3% of their mean in the wider gaps, and to 0.5% in the narrower. In one more it ended in another electronic state, and was 55% higher. A barrier that rests on an extended curve is rough. Searching 61 defects again, with three times the random moves, found a lower state at 7 of their 183 stable charges (4%).", "definitions": "Q is the mass-weighted distance along the straight line from the higher charge's minimum (x = 0) to the lower's (x = 1). A charge's relaxation energy is its energy at the other's structure above its own minimum. Its phonon energy is from the cell's curvature along Q about that minimum, and its Huang–Rhys factor counts the phonons in its relaxation. A barrier on the curves is the least classical energy at which the two states meet, with the carrier at its band's edge. Tunnelling or a crossing off the line can make a real activation energy far lower, and a repulsive centre's field adds to it. Marcus's is (released − λ)²/4λ, for the mean relaxation energy λ, where the two are within twofold. A capture is inverted if it releases more than the final charge's relaxation energy. Light's energies are vertical ones, between the level and that band's edge. They're given where they lie in the gap and both charges keep the carrier on the defect, and don't show that it glows. A width is at half height, for a Gaussian. It takes one vibration along the line for all those in the cell, and so is narrower than they would give wherever soft and stiff ones both take part. A cross-section is for direct capture by many phonons alone, into one final structure, and is the coefficient over √(3kT/m), with the density-of-states mass. It leaves out capture through excited or hydrogen-like states, other vibrations, Auger capture and light, so a real one can be far larger. The carrier is taken to be in its band, though many oxides trap holes by themselves. A host's atom between the sites, with an empty site beside it, has sometimes just swung aside by about 1 Å, with its bonds whole. A small v is a vacancy.", "notes_with_values_in_HSE06_unless_they_name_another_method": ["Some of these results are doubtful; see the notes after them."], "band_gap_eV": {"HSE06": 8.11, "DD-r²SCAN": 10.15, "HISS": 9.45, "r²SCAN": 7.15}, "level_above_valence_band_eV": {"HSE06": 0.73, "DD-r²SCAN": 1.72, "HISS": 1.18, "r²SCAN": 0.15}, "distance_between_the_minima_u½Å": {"HSE06": 2.06, "DD-r²SCAN": 2.32, "HISS": 2.29, "r²SCAN": 0.92}, "longest_move_of_an_atom_Å": {"HSE06": 0.19, "DD-r²SCAN": 0.23, "HISS": 0.22, "r²SCAN": 0.05}, "part_of_each_relaxation_energy_from_ions_beyond_the_cell_eV": 0.39, "states": [{"charge": 1, "net_spin_μB": 2, "structure_in_HSE06": "One Ca lies 0.48 Å from a 6-fold site of Al, with 7 O at 2.03 to 2.89 Å. One La lies 0.56 Å from a 6-fold site of Al, with 10 O at 2.15 to 2.98 Å. Those two atoms are 3.40 Å apart.", "relaxation_energy_eV": {"HSE06": 0.97, "DD-r²SCAN": 1.43, "HISS": 1.38, "r²SCAN": 0.51}, "phonon_energy_meV": {"HSE06": 43, "DD-r²SCAN": 46, "HISS": 46, "r²SCAN": 36}, "Huang_Rhys_factor": {"HSE06": 17.0, "DD-r²SCAN": 26.0, "HISS": 25.0, "r²SCAN": 6.9}}, {"charge": 0, "net_spin_μB": 1, "structure_in_HSE06": "One Ca lies 0.46 Å from a 6-fold site of Al, with 6 O at 2.03 to 2.47 Å. One La lies 0.58 Å from a 6-fold site of Al, with 10 O at 2.14 to 2.99 Å. Those two atoms are 3.38 Å apart.", "relaxation_energy_eV": {"HSE06": 1.57, "DD-r²SCAN": 1.94, "HISS": 1.92, "r²SCAN": 0.58}, "phonon_energy_meV": {"HSE06": 53, "DD-r²SCAN": 53, "HISS": 53, "r²SCAN": 43}, "Huang_Rhys_factor": {"HSE06": 26.0, "DD-r²SCAN": 33.0, "HISS": 32.0, "r²SCAN": 8.0}}], "electron_capture": {"reaction": "Ca_Al–La_Al(+1) + e⁻ → Ca_Al–La_Al(0)", "centre": "attractive", "energy_released_eV": {"HSE06": 7.39, "DD-r²SCAN": 8.42, "HISS": 8.27, "r²SCAN": 7.0}, "barrier_rests_on_an_extended_curve_in": "HSE06, DD-r²SCAN, HISS and r²SCAN", "barrier_on_the_curves_eV": {"HSE06": "over 2.5", "DD-r²SCAN": "over 2.5", "HISS": "over 2.5", "r²SCAN": "over 2.5"}, "Marcus's_barrier_eV": {"HSE06": "over 2.5", "DD-r²SCAN": "over 2.5", "HISS": "over 2.5", "r²SCAN": "over 2.5"}, "emitted_light_eV": {"HSE06": 5.81, "DD-r²SCAN": 6.49, "HISS": 6.34, "r²SCAN": 6.41}, "its_width_at_0_K_eV": {"DD-r²SCAN": 0.79, "HISS": 0.78, "r²SCAN": 0.54}, "absorbed_light_that_frees_the_carrier_eV": {"DD-r²SCAN": 9.85}, "doubts_on_the_cross_section": "In HSE06 the capture releases over three times its relaxation energy, where one vibration gives far too little, and other routes usually take over. The coupling was taken at a minimum beyond the stretch over which the curves follow one orbital, so it may be another orbital's. An attractive centre often captures much faster through its hydrogen-like states.", "direct_multiphonon_cross_section_at_300_K_cm²": {"HSE06": "under 1e-24", "DD-r²SCAN": "under 1e-24", "HISS": "under 1e-24", "r²SCAN": "under 1e-24"}, "in_HSE06": {"coupling_eV_per_u½Å": 0.011, "coupling_taken_at": "Ca_Al–La_Al(0)", "Sommerfeld_factor_at_300_K": 10.0}}, "hole_capture": {"reaction": "Ca_Al–La_Al(0) + h⁺ → Ca_Al–La_Al(+1)", "centre": "neutral", "energy_released_eV": {"HSE06": 0.73, "DD-r²SCAN": 1.72, "HISS": 1.18, "r²SCAN": 0.15}, "barrier_rests_on_an_extended_curve_in": "HSE06, DD-r²SCAN and HISS", "barrier_on_the_curves_eV": {"HSE06": 0.07, "DD-r²SCAN": 0.01, "HISS": 0.02, "r²SCAN": 0.07}, "Marcus's_barrier_eV": {"HSE06": 0.06, "DD-r²SCAN": 0.0, "HISS": 0.03, "r²SCAN": 0.07}, "emitted_light_eV": {"DD-r²SCAN": 0.3}, "absorbed_light_that_frees_the_carrier_eV": {"HSE06": 2.3, "DD-r²SCAN": 3.66, "HISS": 3.1, "r²SCAN": 0.74}, "doubts_on_the_cross_section": "The coupling was taken at a minimum beyond the stretch over which the curves follow one orbital, so it may be another orbital's.", "direct_multiphonon_cross_section_at_300_K_cm²": {"HSE06": 3.3e-16, "DD-r²SCAN": 2.9e-15, "HISS": 1.7e-15, "r²SCAN": 1.4e-16}, "its_range_among_the_hybrids_in_decades": 0.9, "in_HSE06": {"coupling_eV_per_u½Å": 0.016, "coupling_taken_at": "Ca_Al–La_Al(+1)", "Sommerfeld_factor_at_300_K": 1.0, "coefficient_at_300_K_cm³_per_s": 2.7e-09, "cross_section_cm²": {"150 K": 3.8e-16, "450 K": 3.4e-16}, "its_activation_energy_near_300_K_eV": 0.0}}, "agreement_between_methods": {"the_level_lies": {"in the gap's lower half": "HSE06, DD-r²SCAN, HISS and r²SCAN"}, "the_lower_barrier_on_the_curves_is": {"the hole's": "HSE06, DD-r²SCAN, HISS and r²SCAN"}, "the_electron's_capture_is": {"inverted": "HSE06, DD-r²SCAN, HISS and r²SCAN"}, "the_hole's_capture_is": {"not inverted": "HSE06, HISS and r²SCAN", "inverted": "DD-r²SCAN"}, "range_of_λ_among_the_hybrids_as_percent_of_its_mean": 27}, "atoms_in_HSE06": {"orbital_that_takes_the_carrier": "By Löwdin's projections at x = 0.5 and one k-point, which can make like atoms differ, it has 38% on O13 (mostly p), 28% on O6 (mostly p) and 5% on La1 (mostly d), and 12% on the half of the atoms that is furthest from the defect.", "bonds_and_near_distances_that_change_most_Å_from_+1_to_0": ["O13–Al1 2.270 → 1.990", "O6–O13 2.10 → 2.30", "O13–Al3 1.930 → 1.796", "O11–Al1 1.814 → 1.928", "O6–La1 2.241 → 2.145", "Al2–O14 1.879 → 1.969", "O12–La1 3.156 → 3.079"], "columns": "atom | place at x = 0, in Å from the defect's middle | move to x = 1, in Å | moments at x = 0 and 1, in μB | Bader charges likewise", "nearest_atoms": ["Ca1 | 1.15 -0.68 1.05 | 0.01 -0.02 -0.02 | 0.00 0.00 | 1.54 1.53", "La1 | -1.15 0.68 -1.05 | -0.02 -0.07 0.01 | 0.07 0.04 | 2.13 2.12", "O1 | 3.14 -0.81 1.45 | 0.01 0.00 0.00 | 0.00 0.00 | -1.67 -1.67", "O2 | 0.02 -2.37 1.49 | 0.00 0.00 0.01 | 0.00 0.00 | -1.68 -1.68", "O3 | 0.16 1.13 1.31 | 0.03 -0.03 0.04 | 0.01 0.00 | -1.66 -1.67", "O4 | -3.27 0.59 -0.73 | -0.03 0.00 0.00 | 0.00 0.00 | -1.62 -1.63", "O5 | -0.06 -1.20 -0.78 | 0.02 -0.04 0.00 | 0.36 0.38 | -1.29 -1.27", "O6 | -0.35 2.75 -0.70 | 0.01 -0.18 -0.04 | 0.30 0.01 | -1.41 -1.62", "O7 | 1.79 0.68 -0.83 | 0.02 -0.03 0.00 | 0.00 0.00 | -1.68 -1.68", "O8 | 0.28 0.63 -3.00 | 0.01 -0.01 -0.01 | 0.00 0.00 | -1.66 -1.67", "O9 | -2.03 -0.62 -2.96 | -0.01 -0.01 -0.02 | 0.01 0.00 | -1.66 -1.67", "O10 | 1.93 -2.03 -0.89 | 0.01 -0.01 0.00 | 0.49 0.45 | -1.27 -1.31", "O11 | -2.23 2.05 1.36 | 0.03 0.03 -0.03 | 0.00 0.00 | -1.72 -1.72", "O12 | -2.89 -1.94 -0.76 | 0.00 0.00 0.00 | 0.01 0.00 | -1.72 -1.72", "Al1 | -1.29 3.47 0.73 | 0.08 0.08 -0.15 | 0.01 0.00 | 2.58 2.59", "O13 | -0.50 4.84 -0.90 | -0.06 0.01 0.12 | 0.53 0.00 | -1.24 -1.72", "Al2 | 1.21 4.82 -1.66 | -0.10 0.01 0.07 | 0.01 0.00 | 2.59 2.59", "Al3 | -1.28 6.26 0.14 | 0.02 -0.01 -0.06 | 0.01 0.00 | 2.59 2.59", "O14 | 2.59 4.78 -2.93 | -0.02 0.01 0.02 | 0.00 0.00 | -1.73 -1.73"]}, "curves_in_HSE06": {"columns": "x | Q in u½Å | the cell's energy in eV above its own minimum, of Ca_Al–La_Al(+1) | of Ca_Al–La_Al(0). Brackets mark a point that the curve leaves out, as one charge's electrons are changing their state there or before it, and a dash one that wasn't obtained.", "points": ["-1.58 | -3.24 | 2.603 | –", "-1.17 | -2.40 | 1.404 | –", "-0.77 | -1.59 | 0.608 | –", "-0.40 | -0.82 | 0.157 | (1.717)", "0.00 | 0.00 | 0.000 | (1.176)", "0.25 | 0.51 | 0.057 | 0.720", "0.50 | 1.03 | 0.210 | 0.333", "0.75 | 1.54 | (0.410) | 0.086", "1.00 | 2.06 | (0.572) | 0.000", "1.32 | 2.72 | (0.770) | 0.153", "1.63 | 3.36 | – | 0.616", "1.94 | 3.99 | – | 1.419", "2.25 | 4.62 | – | 2.625"]}, "host_crystal": {"primitive_cell_Å": ["-4.7596 0.0000 0.0000", "2.3798 -4.1219 0.0000", "-2.3798 1.3740 4.3321"], "supercell_matrix": [[-2, -3, -1], [0, 2, -1], [3, 0, -1]], "nearest_image_Å": 12.7, "means_over_directions_in_r²SCAN": {"optical_permittivity": 3.1, "static_permittivity": 10.1, "mean_longitudinal_optical_phonon_meV": 108}, "masses_of_one_band_and_valley_in_HSE06": {"electron": {"density_of_states": 0.38, "harmonic_mean": 0.38}, "hole": {"density_of_states": 2.1, "harmonic_mean": 0.9}}}, "notes_on_the_results": {"notes_with_values_in_HSE06_unless_they_name_another_method": ["The search for starts, in HSE06 or r²SCAN, met a state well under its own lowest Ca_Al–La_Al(+1), at this charge or another, in which the host had rearranged further or another defect had formed. That state wasn't taken as a start.", "In the search for starts Ca_Al–La_Al(+1) had another spin within 0.1 eV, so its spin is undecided.", "In HSE06, DD-r²SCAN and HISS the carrier changes its orbital on the defect between the minima. The curves keep to one orbital, so barriers beyond that change are less sure."]}, "run_times": ["HSE06 relaxation and search for lower electronic states in our DFT code, 3 runs (190 atoms): 28 to 35 s each on one H100.", "HSE06 in our DFT code: both charges' relaxations, the points of both curves, and the searches for lower electronic states (190 atoms): 262 s on one H100.", "HSE06 relaxation of the perfect supercell, and band edges in the primitive cell, in our DFT code (190 atoms): 22 s on one H200.", "HSE06 electron–phonon couplings with the band edges in our DFT code (190 atoms): 167 s on one H100.", "DD-r²SCAN in our DFT code: both charges' relaxations, the points of both curves, and the searches for lower electronic states (190 atoms): 299 s on one H100.", "DD-r²SCAN relaxation of the perfect supercell, and band edges in the primitive cell, in our DFT code (190 atoms): 14 s on one H200.", "HISS in our DFT code: both charges' relaxations, the points of both curves, and the searches for lower electronic states (190 atoms): 248 s on one H100.", "HISS relaxation of the perfect supercell, and band edges in the primitive cell, in our DFT code (190 atoms): 28 s on one H200.", "r²SCAN in our DFT code: both charges' relaxations, the points of both curves, and the searches for lower electronic states (190 atoms): 952 s on 32 vCPUs (Intel Xeon 6975P-C).", "r²SCAN relaxation of the perfect supercell, and band edges in the primitive cell, in our DFT code (190 atoms): 12 s on 32 vCPUs (AMD EPYC)."]}